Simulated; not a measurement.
{"formula": "NaV2O5", "space_group": "Pmmn", "property": "relaxed structure and ground state", "method": {"name": "r²SCAN+U (U = 1 eV on V)", "program": "dft", "in_general": "The crystal is relaxed with density functional theory in a plane-wave PAW code, using r²SCAN+U, with spin. That is r²SCAN, a meta-GGA functional, with Dudarev's U of 1.4 eV on Ti, 1 eV on V, 1 eV on Cr, 1.7 eV on Mn, 2.5 eV on Fe, 2.3 eV on Co, 2.4 eV on Ni, 2.7 eV on Mo and 3 eV on W. DFT starts from a learned potential's guess (PET-MAD or PET-OMat) where that lies near the starting structure, and from the starting structure too where the guess goes far. A few collinear magnetic orders are tried wherever a moment survives, and the relaxation keeps the starting symmetry unless such an order, or an order of the orbitals, lowers it. All this is at 0 K, for perfectly ordered crystals, without zero-point energy, spin–orbit coupling or long-range dispersion forces. Each U acts on the metal's d orbitals, made orthogonal to its neighbours' orbitals. Shinagawa et al. fitted the values to oxides' enthalpies and cathodes' voltages (2026, arXiv:2611.35542), and we refitted V's and Fe's to measured enthalpies, since theirs act on other orbitals and are too strong on these. With a U the d electrons can settle in several states. So where a magnetic ion's electrons have a choice of orbitals, or a magnet has little or no gap, the DFT code searches for the lowest state within the cell. Where its orbitals have less symmetry than the crystal, the atoms are free to follow. Bonding puts some charge into orbitals that are formally empty, most often under 0.4 of an electron for each orbital and spin, but up to about 0.75 in those that point at the anions around trivalent or tetravalent Mn or Ni. So a d shell's printed occupations add up to more than its ion's count, by about 0.3 for a divalent ion in an oxide, 1 for a trivalent one, 2 for a tetravalent one, and 2 to 4.5 where it is formally empty.", "caveats": ["The reference energies of O₂, F₂, Cl₂ and each metal with a U, and most values of U, were fitted to measured formation enthalpies, which may have included this crystal's."]}, "values": {"volume_Å3_per_atom": 12.16, "density_g_per_cm3": 3.5, "formation_energy_eV_per_atom": -2.423, "band_gap_eV": 0.91, "least_direct_gap_eV": 0.91, "magnetic_order": "antiferromagnetic", "net_spin_moment_μB_per_formula_unit": 0.0, "largest_atomic_spin_moment_μB": 0.39}, "structure": {"origin_choice": 2, "cell": {"a": 3.592, "b": 11.261, "c": 4.811}, "sites": [["Na", "2a", 0.25, 0.25, 0.1385], ["V", "4e", 0.25, 0.5988, 0.3914], ["O", "2b", 0.25, 0.75, 0.519], ["O", "4e", 0.25, 0.0722, 0.4864], ["O", "4e", 0.25, 0.6161, 0.0593]], "relaxed_in": "r²SCAN+U (U = 1 eV on V)", "starting_structure": "a measured one from the Crystallography Open Database", "before_relaxation": {"space_group": "Pmmn", "origin_choice": 2, "cell": {"a": 3.61, "b": 11.311, "c": 4.8}, "sites": [["Na", "2a", 0.25, 0.25, 0.1408], ["V", "4e", 0.25, 0.5979, 0.3922], ["O", "2b", 0.25, 0.75, 0.5195], ["O", "4e", 0.25, 0.073, 0.4877], ["O", "4e", 0.25, 0.6145, 0.058]]}}, "measured": ["Measured at 295 K: a = 3.610 Å, b = 11.311 Å and c = 4.800 Å (Meetsma et al., Acta Crystallographica C, 1998; COD 2007864). The relaxed volume is 0.7% smaller. In the measured cell, the relaxed fractional coordinates put every atom within 0.02 Å of its measured place."], "notes_on_the_results": {"notes": ["Relaxed NaV₂O₅: space group Pmmn, 16 atoms in the primitive cell, 12.16 Å³ per atom, 3.50 g/cm³", "Neighbours: Na has 8 O (2 at 2.44, 4 at 2.53 and 2 at 2.61 Å). V has 5 O (1 at 1.61 and 4 at 1.81 to 1.98 Å) [VO₅ square pyramid]. O1 has 2 V at 1.81 Å (140° apart) and 2 Na at 2.44 Å. O2 has 3 V (2 at 1.91 and 1 at 1.98 Å) and 1 Na at 2.61 Å. O3 has 1 V at 1.61 Å and 2 Na at 2.53 Å. The shortest V–V distance is 3.04 Å, Na–V 3.35 Å and Na–Na 3.59 Å.", "Formation energy: −2.423 eV per atom, from bcc Na (space group Im-3m), V's fitted energy and O₂'s fitted energy.", "Magnetism: antiferromagnetic, with no net moment. Spins are opposed in half of the V–V pairs at 3.04 Å and in none at 3.40 Å. The pairs that O bridges at over 140° are V–O–V at 3.40 Å (140°), all parallel. The moments within atomic spheres, whose radii are about 0.4 of each atom's shortest bond and so grow with it, are V ±0.39, O1 ±0.10, O3 ±0.06 μB.", "This is the lowest state found from 14 collinear starts. On the structure relaxed from parallel spins, rougher runs with fewer k-points give the states these energies in meV per V, by the share of V–V pairs that are opposed: this order (half at 3.05 Å, none at 3.40 Å, all at 3.59 Å, half at 4.74 Å and all at 4.81 Å), −7.4; half at 3.05 Å, none at 3.40 Å, all at 3.59 Å, half at 4.74 Å and none at 4.81 Å, −7.4; parallel, 0; none at 3.05 Å, none at 3.40 Å, none at 3.59 Å, all at 4.74 Å and all at 4.81 Å, +0.1; none at 3.05 Å, all at 3.40 Å, none at 3.59 Å, none at 4.74 Å and none at 4.81 Å, +116. With each relaxed and with the full k-points, this state lies 7.9 meV per V below parallel spins. The list leaves out further states, from +6.2 up. In the list, the state at +116 is a metal.", "Occupations of the d shells' natural orbitals, out of 1 for each spin, with U = 1 eV on V: V, majority 0.64, 0.38, 0.31, 0.30, 0.29 and minority 0.35, 0.29, 0.28, 0.27, 0.14.", "Band gap (r²SCAN+U): 0.91 eV, direct. That is in the zone of the magnetic cell, which is twice as large as the crystal's primitive cell and folds its bands."]}, "run_times": {"this_calculation": ["r²SCAN+U single point, 11 runs: from 6 s (16 atoms, 64 k-points, light settings) to 38 s (16 atoms, 64 k-points, spin-polarised, light settings) on 4 vCPUs (AMD EPYC), summing to 4.4 min.", "r²SCAN+U single point, 8 runs (spin-polarised): from 10 s (32 atoms, 32 k-points, light settings) to 46 s (32 atoms, 108 k-points) on 16 vCPUs (AMD EPYC), summing to 2.3 min.", "r²SCAN+U relaxation, 2 runs (spin-polarised): 75 s (32 atoms, 48 k-points, 5 steps) and 77 s (16 atoms, 100 k-points, 9 steps) on 16 vCPUs.", "r²SCAN+U single point with band energies, 2 runs (32 atoms, 108 k-points, spin-polarised): 93 s (bands at 43 k-points) and 2.3 min (bands at 125 k-points) on 16 vCPUs.", "Together these used 2.6 vCPU-hours."]}}